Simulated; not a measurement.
{"formula": "YAlO2S", "space_group": "P4mm", "property": "refractive index and optical absorption", "method": {"name": "r²SCAN by independent particles, moved to HSE06's gap, without excitons, local fields, phonons or spin–orbit coupling", "program": "dft", "known_error": "In our tests on 54 crystals with direct gaps over 1.2 eV, it missed the refractive index measured below the gap by 3% on average, while Abbe numbers were about a quarter too high, and absorption near the edge was often only half the measured."}, "notes": ["The remaining notes are on the crystal's structure and ground state.", "The gap in r²SCAN is typically 20 to 30% too narrow, by our tests."], "values": {"refractive_index_at_long_wavelengths": 2.05, "electronic_permittivity": 4.22, "refractive_index_at_589_nm": 2.1, "refractive_index_at_589_nm_by_polarisation": {"across c": 2.09, "along c": 2.12}, "birefringence_at_long_wavelengths": 0.026, "birefringence_at_589_nm": 0.029, "abbe_number": 32, "onset_of_direct_absorption_at_1_per_μm_eV": 5.21, "onset_above_band_gap_eV": 0.54, "onset_of_direct_absorption_at_10_per_μm_eV": 5.59, "direct_absorption_at_589_nm_per_μm": 0, "efficiency_of_an_ideal_solar_cell_0.5_μm_thick_by_direct_absorption_percent": 0.0}, "structure": {"cell": {"a": 3.649, "c": 5.477}, "sites": [["Y", "1a", 0, 0, 0], ["Al", "1b", 0.5, 0.5, 0.3422], ["O", "2c", 0.5, 0, 0.2469], ["S", "1b", 0.5, 0.5, 0.7593]], "relaxed_in": "r²SCAN", "starting_structure": "a calculated one from the Open Quantum Materials Database"}, "ground_state": {"method": "r²SCAN", "program": "dft", "energy_above_hull_meV_per_atom": 72, "magnetic_order": "none"}, "notes_on_the_results": {"notes": ["Every transition is moved up by 0.64 eV, which makes the least direct gap 4.67 eV, as in HSE06. That is also its band gap.", "The transition across r²SCAN's least direct gap, at Γ, is weak: its Kane energy 2|p|²/m is 0.04 eV, as a mean over polarisations (0.06 across c and 0.00 along c). That is summed over the 2 transitions within about 0.03 eV of the lowest. The first transition at that point whose mean Kane energy is 1 eV or more lies 0.55 eV higher.", "Direct absorption that is under 1 per μm, but can still matter in a thick piece, begins at the least direct gap of 4.67 eV.", "The polarisations' onsets lie close together: their spread, from where one reaches 1 per μm to where all do, is 0.03 eV.", "Up to 12 eV, the mean ε₂, smoothed by 0.1 eV, has peaks of 6.7 at 7.0 eV, 7.5 at 8.5 eV and 6.2 at 9.8 eV.", "The onsets share the error of HSE06's gap. In our tests on crystals other than halides to which it gave 4 to 6 eV, HSE06 missed 14 measured band gaps by 0.4 eV on average, nearly always too narrow, and 28 edges of absorption by as much, either way."]}, "run_times": {"this_property": ["HSE06 single point with band energies (5 atoms, 64 k-points, bands at 1 k-point): 10 s on 16 vCPUs (Intel Xeon).", "r²SCAN single point with independent-particle optics (5 atoms, 216 k-points, 38 bands, k·p interpolation between the k-points): 21 s on 4 vCPUs (AMD EPYC).", "r²SCAN single point with independent-particle optics (5 atoms, 216 k-points, 1 k-point for the optics, 15 empty bands): 7 s on 4 vCPUs (AMD EPYC).", "Together these used 4.5 vCPU-minutes."]}}